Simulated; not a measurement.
{"formula": "TiNiZn2", "space_group": "I4/mmm", "property": "orbital make-up of the electronic states", "method": {"name": "r²SCAN, with Löwdin's projections of the states", "program": "our DFT code", "known_error": "In our tests on 61 crystals, our DFT code and VASP agreed within 0.05 eV on a centre and 1 point on a share nine times in ten, but another choice of orbitals often changes a share by 10 to 60% of itself, and typically moves a centre by 0.1 eV, or by 0.3 for an early metal's d and 0.7 for a metal's p."}, "notes": ["Our DFT code projects the states on free atoms' orbitals, made orthogonal by Löwdin's method, and our own script averages over energy, so counts and shares are approximate.", "A shell's centre is the mean energy of the middle 80% of its filled states, over all its element's atoms, and its marks are the means around their 10% and 90% points. Its count includes its share of the bonds, so a formally empty shell has one too.", "In our tests against measurement (in arXiv:1505.05245 and arXiv:2007.11150), r²SCAN put the d states of Zn and Cd 1.6 to 3.2 eV too high.", "Energies are from the Fermi level, and states are counted down to −12 eV, or −17 for Ti 3d and Zn 3d. A shell may have gaps between its marks, so its centre is a mean and needn't be a level. Weight in a distant band can pull a mark far out, and the centre too.", "Densities of states are of both spins, and are converged to about 5%, except beside narrow peaks and in dips. Those at the Fermi level are averaged over about 0.1 eV, so beside a steep edge they take in its tail.", "The rest of the states lies in shells that aren't named, such as most elements' outer s, or in no orbital, as between the atoms. Most metals' empty p shells aren't projected on, so their neighbours' counts and shares take in part of that weight."], "caution": "The crystal's structure or ground state is in some doubt; see the notes after the results.", "values": {"filled_shells": {"Ti 3d": {"electrons_per_atom": 3.2, "centre_eV": -1.9, "lower_mark_eV": -4.9, "upper_mark_eV": -0.3}, "Ni 3d": {"electrons_per_atom": 8.9, "centre_eV": -2.22, "lower_mark_eV": -3.4, "upper_mark_eV": -1.0}, "Zn 3d": {"electrons_per_atom": 10.0, "centre_eV": -7.52, "lower_mark_eV": -8.0, "upper_mark_eV": -7.1}}, "states_at_the_fermi_level_per_eV_per_atom": 0.45, "mean_states_per_eV_per_atom_in_ranges_from_the_fermi_level": {"−1.5 to 0 eV": 0.64, "−0.3 to 0 eV": 0.61, "0 to 0.3 eV": 0.35, "0 to 1.5 eV": 0.63}, "shares_at_the_fermi_level_percent": {"Ti 3d": 52, "Ni 3d": 26, "Zn 3d": 1, "the rest": 21}, "states_at_the_fermi_level_per_eV_per_atom_of_its_element": {"Ti 3d": 0.94, "Ni 3d": 0.46, "Zn 3d": 0.01}}, "structure": {"cell": {"a": 4.25, "c": 11.876}, "sites": [["Ti", "4e", 0, 0, 0.14], ["Ni", "4d", 0, 0.5, 0.25], ["Zn", "4c", 0, 0.5, 0], ["Zn", "4e", 0, 0, 0.3687]], "relaxed_in": "r²SCAN", "starting_structure": "a calculated one from the Alexandria database"}, "ground_state": {"method": "r²SCAN", "program": "our DFT code", "energy_above_hull_meV_per_atom": 29, "magnetic_order": "none"}, "notes_on_the_results": {"notes": ["Within 1.5 eV of the Fermi level the density of states, per eV and atom and averaged over about 0.1 eV, is highest (1.00) at +1.40 eV. Within 1.5 eV of the Fermi level it is lowest (0.31) at +0.30 eV.", "The remaining notes are on the crystal's structure and ground state.", "Another structure of this formula, one from OQMD in space group F-43m, lies 8 meV per atom below the crystal."]}, "run_times": {"this_property": ["Our DFT code, r²SCAN single point with density of states (8 atoms, 9×9×9 k-mesh, 16×16×16 k-mesh for the density of states): 17 s on 16 vCPUs (AMD EPYC)."]}}